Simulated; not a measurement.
{"material": "amorphous Ge₁₉Si₁₂Te₃₅.₂Se₃₃.₈", "family": "chalcogenide glasses", "design": {"Ge": 19, "As": 0, "Sb": 0, "Si": 12, "Ga": 0, "chalcogens": {"Te": 51, "Se": 49}}, "nominal_atomic_percent": {"Ge": 19, "Si": 12, "Te": 35.19, "Se": 33.81}, "method": "A learned potential (a NEP fitted to r²SCAN-D3) cooled 16 melts of about 400 atoms from 1400 K at 0.5 K/ps in LAMMPS. The melts were cooled under 0.1 GPa, which was then released. The densities and neighbours are the potential's, at 300 K, over the 16 that stayed amorphous. The mean coordination counts an atom's neighbours, which lie within 1.18 times the sum of the covalent radii. The neighbours are counted in the same way. The rest are means over small cells, which the potential quenched faster. r²SCAN-D3 in the DFT code relaxed the atoms without spin, in a cell whose volume the potential had set, and HSE06 was run on the result. A gap lies between a cell's highest filled and lowest empty levels at Γ. The gap without tail states leaves about four orbitals per hundred atoms out of each band. The formation energy is from the elements' crystals, with no correction. The quench is many orders of magnitude faster than any real melt's, and the glass has no hydrogen or pores, so a deposited film may be denser or lighter. This composition may crystallise or unmix when it is really melted. In tests r²SCAN-D3 lowered the potential's resting cells by 20 to 75 meV/atom, so the potential's structures are approximate.", "check_against_measurements": {"summary": "This method's density was compared with 44 bulk chalcogenide glasses. It was 5% low on average and 12% low at worst, and a change between any two was off by 4.4% (root mean square). Between like glasses of one series it did no better than keeping the volume of an atom constant. The error follows the composition, for a reason that is unchecked. Ge–As–Se glasses with at most 25% Ge and at least 60% Se were 6 to 10% too light and GeS₂ 12%, while selenides with 33 to 40% Ge were within 2%, glasses with Ga within about 3%, and tellurides 0 to 5% too light. The number density is the same quantity over the known mean mass, so it has the same errors. No deposited film was compared, and nor was any gap, formation energy or coordination number.", "properties": {"density": {"bar": "met", "least_change_taken_as_resolved": "13%"}, "number density": {"bar": "met", "least_change_taken_as_resolved": "13%"}}}, "density_g_per_cm3": {"mean": 4.352, "standard_error": 0.016}, "atoms_per_nm3": {"mean": 29.522, "standard_error": 0.106}, "mean_coordination": {"mean": 2.646, "standard_error": 0.004}, "formation_energy_ev_per_atom": {"mean": -0.125, "standard_error": 0.003}, "r2scan_gap_ev": {"mean": 0.765, "standard_error": 0.046}, "r2scan_gap_without_tail_states_ev": {"mean": 1.265, "standard_error": 0.028}, "hse06_gap_ev": {"mean": 1.156, "standard_error": 0.056}, "hse06_gap_without_tail_states_ev": {"mean": 1.701, "standard_error": 0.031}, "each_glass_density_g_per_cm3": [4.373, 4.325, 4.256, 4.274, 4.325, 4.295, 4.448, 4.473, 4.396, 4.365, 4.33, 4.332, 4.276, 4.358, 4.373, 4.431], "neighbours": {"Ge": {"Ge": {"number": 0.215, "distance_angstrom": 2.533}, "Si": {"number": 0.007, "distance_angstrom": 2.441}, "Se": {"number": 1.489, "distance_angstrom": 2.427}, "Te": {"number": 2.106, "distance_angstrom": 2.66}}, "Si": {"Ge": {"number": 0.012, "distance_angstrom": 2.441}, "Si": {"number": 0.016, "distance_angstrom": 2.318}, "Se": {"number": 3.262, "distance_angstrom": 2.294}, "Te": {"number": 0.711, "distance_angstrom": 2.536}}, "Se": {"Ge": {"number": 0.837, "distance_angstrom": 2.427}, "Si": {"number": 1.158, "distance_angstrom": 2.294}, "Te": {"number": 0.035, "distance_angstrom": 2.623}}, "Te": {"Ge": {"number": 1.137, "distance_angstrom": 2.66}, "Si": {"number": 0.242, "distance_angstrom": 2.536}, "Se": {"number": 0.033, "distance_angstrom": 2.623}, "Te": {"number": 0.73, "distance_angstrom": 2.815}}}, "small_cells": {"asked": 6, "relaxed": 6, "with_hse06": 6, "whose_relaxation_ended_early": 0, "with_crystalline_order": 0}, "run_times": ["a learned potential's quench at 0.5 K/ps in LAMMPS, 4 melts to a run, 4 runs (399 to 401 atoms): 6,802 to 7,122 s each on 4 vCPUs (AMD EPYC).", "a learned potential's quench of 6 small cells in LAMMPS (80 atoms): 249 s on 4 vCPUs (AMD EPYC).", "r²SCAN-D3 relaxation, 6 runs (77 to 80 atoms): 141 to 576 s each on 16 vCPUs (AMD EPYC).", "r²SCAN-D3 single point, 6 runs (77 to 80 atoms): 11 to 43 s each on 16 vCPUs (AMD EPYC, Intel Xeon).", "HSE06 single point, 6 runs (77 to 80 atoms): 36 to 48 s each on 16 vCPUs (AMD EPYC)."]}